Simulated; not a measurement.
{"formula": "Bi2O3", "space_group": "Pbcn", "property": "refractive index and optical absorption", "method": {"name": "r²SCAN by independent particles, moved to HSE06's gap, without excitons, local fields, phonons or spin–orbit coupling", "program": "dft", "known_error": "In our tests on 54 crystals with direct gaps over 1.2 eV, it missed the refractive index measured below the gap by 3% on average, while Abbe numbers were about a quarter too high, and absorption near the edge was often only half the measured."}, "notes": ["If p, d or f levels of Bi form a band edge, spin–orbit coupling mixes them, which can brighten a weak or forbidden transition, though not one that parity forbids, and can shrink the spread between polarisations.", "The onsets share the error of HSE06's gap. In our tests on 150 semiconductors to which it gave 1 to 4 eV, HSE06 missed the measured gap by 0.3 eV on average, and was up to about 1 eV too narrow in ionic ones.", "The remaining notes are on the crystal's structure and ground state.", "With spin–orbit coupling a gap in r²SCAN is usually too narrow, so it needn't be nearer the real one than the gap without."], "caution": "Some of these results are doubtful; see the notes after them.", "structure": {"cell": {"a": 12.097, "b": 5.287, "c": 5.511}, "sites": [["Bi", "8d", 0.1248, 0.2052, 0.0533], ["O", "4c", 0, 0.9538, 0.25], ["O", "8d", 0.2006, 0.1166, 0.4098]], "relaxed_in": "r²SCAN", "starting_structure": "a calculated one from the Alexandria database"}, "values": {"refractive_index_at_long_wavelengths": 2.3, "electronic_permittivity": 5.3, "refractive_index_at_589_nm": 2.41, "refractive_index_at_589_nm_by_polarisation": {"along a": 2.47, "along b": 2.31, "along c": 2.45}, "birefringence_at_long_wavelengths": 0.128, "birefringence_at_589_nm": 0.157, "abbe_number": 16, "onset_of_direct_absorption_at_1_per_μm_eV": 3.31, "onset_above_band_gap_eV": 0.34, "onset_of_direct_absorption_at_10_per_μm_eV": 4.01, "direct_absorption_at_589_nm_per_μm": 0, "efficiency_of_an_ideal_solar_cell_0.5_μm_thick_by_direct_absorption_percent": 2.0}, "measured": ["Measured on Bi2O3 (P21/c): refractive index 2.48 (at 580 nm).", "Measured on Bi2O3 (monoclinic, P21/c): refractive index 2.45 (at 589 nm, only one index listed).", "Measured on Bi2O3 (cubic): refractive index 2.42 (at 589 nm)."], "ground_state": {"method": "r²SCAN", "program": "dft", "energy_above_hull_meV_per_atom": 6, "magnetic_order": "none"}, "notes_on_the_results": {"notes": ["Every transition is moved up by 0.62 eV, which makes the least direct gap 3.10 eV, as in HSE06. The band gap in HSE06 is 2.97 eV, and without phonons nothing is absorbed between the two.", "The transition across r²SCAN's least direct gap, at Γ, is forbidden or nearly so: its Kane energy 2|p|²/m is under 0.01 eV. The first transition at that point whose mean Kane energy is 1 eV or more lies 0.42 eV higher.", "Some polarisation reaches 1 per μm at 3.26 eV, and at 3.67 eV all of them do, a spread of 0.41 eV. By axis, it is first reached at 3.67 eV along a, 3.26 eV along b and 3.44 eV along c.", "Up to 10 eV, the mean ε₂, smoothed by 0.1 eV, has a peak of 7.3 at 5.8 eV.", "Sunlight (AM1.5G) offers 2.0 mA/cm² above the band gap of 2.97 eV, of which a film 500 nm thick on a mirror, with no reflection at its front, absorbs 0.8 by direct transitions. With only the radiative loss of a perfect absorber with that gap, a film's efficiency would be 2.0%.", "Spin–orbit coupling, which is left out, narrows the least direct gap by 0.09 eV, and may move the onsets by as much.", "The remaining notes are on the crystal's structure and ground state.", "The crystal lies 6 meV per atom above another structure of this formula, a measured one (COD 1526458) in space group P2_1/c.", "Without spin–orbit coupling, a wide gap in r²SCAN of an oxide of Bi is typically within about 10% of the measured edge of absorption."]}, "run_times": {"this_property": ["HSE06 single point with band energies (20 atoms, 24 k-points, bands at 3 k-points): 27 s on 16 vCPUs (AMD EPYC).", "r²SCAN single point with independent-particle optics (20 atoms, 48 k-points, 24-point k-mesh for the optics, 167 bands, k·p interpolation between the k-points): 67 s on 4 vCPUs (AMD EPYC).", "r²SCAN single point with independent-particle optics (20 atoms, 48 k-points, 1 k-point for the optics, 31 empty bands): 22 s on 4 vCPUs (AMD EPYC).", "Together these used 13 vCPU-minutes."]}}